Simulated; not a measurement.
{"formula": "La2CoN3", "space_group": "Immm", "property": "band gap", "method": {"name": "HSE06, without phonons or spin–orbit coupling", "program": "dft", "known_error": "In our tests HSE06 left no gap in two magnets that are measured to have one of about 1 eV or more."}, "notes": ["The calculation keeps the crystal's symmetry, so it could miss a gap that needs orbitals or charges to order, or atoms to pair.", "The remaining notes are on the crystal's structure and ground state.", "r²SCAN can give a metal moments that are too large, or that the real one lacks, and can choose the wrong order."], "caution": "Some of these results are doubtful; see the notes after them.", "values": {"band_gap_eV": 0.0}, "structure": {"cell": {"a": 3.68, "b": 3.819, "c": 12.615}, "sites": [["La", "4i", 0, 0, 0.3543], ["Co", "2a", 0, 0, 0], ["N", "2d", 0.5, 0, 0.5], ["N", "4i", 0, 0, 0.155]], "relaxed_in": "r²SCAN", "starting_structure": "a calculated one from the Open Quantum Materials Database"}, "ground_state": {"method": "r²SCAN", "program": "dft", "energy_above_hull_meV_per_atom": 0, "band_gap_eV": 0.0, "magnetic_order": "ferromagnetic"}, "notes_on_the_results": {"notes": ["It isn't counted as a half-metal in HSE06: the minority spin has a gap of 0.81 eV, but the Fermi level lies at or beyond its lower edge.", "HSE06's state is the lower of two that were found with the d or f orbitals filled differently, by 21 meV per atom."]}, "run_times": {"this_property": ["HSE06 single point with band energies, 2 runs (6 atoms, 243 k-points, bands at 13 k-points, spin-polarised): 40 to 57 s each on 16 vCPUs (AMD EPYC).", "PBEsol+U single point, 4 runs (6 atoms, 32 k-points, spin-polarised): 6 to 7 s each on 4 vCPUs (AMD EPYC), summing to 25 s.", "PBEsol+U search for the lowest filling of the orbitals (6 atoms, 32 k-points, spin-polarised, light settings): 31 s on 4 vCPUs (AMD EPYC).", "Together these used 30 vCPU-minutes."]}}